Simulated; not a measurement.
{"guest": "Ir", "face": "RhAl(110)", "about": "Ir in place of Rh, from the face inwards. That bears on whether it gathers at the face of a growing film of RhAl, or is buried in it. The face was cut from the crystal with a = 2.99 Å, with Al and Rh outermost.", "method": "Plane-wave PAW DFT in VASP 6.6.1, with its usual datasets at 450 eV. rev-vdW-DF2 made the structures, from the proposals of the learned potential PET-MAD. RPBE, BEEF-vdW and r²SCAN+rVV10 are single points on those, with all lengths scaled to each one's own lattice. The face is an ideal one, in a small cell with no other defect, and energies are electronic unless they say otherwise. The slab is Al36Rh36, 10.7 Å thick with its lowest 24 atoms held, in a cell of 0.76 nm² by 24.1 Å. Its k-mesh is 3×3 for structures and 4×4 shifted for energies, which are extrapolated from a Gaussian smearing of 0.2 eV, and have a dipole correction. The slab's runs have no spin, and each state was tested for a magnet from one start in rev-vdW-DF2. Against rev-vdW-DF2's, lengths are +1.1% in RPBE, +0.7% in BEEF-vdW, -0.5% in r²SCAN+rVV10. The guest is counted from solid Ir, and the atom that it replaces from solid Rh, which needn't be in equilibrium with this compound.", "search": "One Rh atom was replaced in each of 3 of its planes. At each site, PET-MAD relaxed 32 starts up to 1.5 Å off the site, and DFT the lowest one or two that stayed within 2.4 Å of it and left the other atoms on theirs. Any structure in which whole planes of the film had slid was set aside, even if lower, since these values are for the unfaulted film. The guest may be lower between the atoms, on top of the face, or where a neighbour has filled the site, none of which is sought here, and nor is any barrier.", "known_errors": ["Our check against measurements, mostly quoted ones, had only lone atoms in pure metals, with no halogen and only two on a lattice site. It added the interstitials' zero-point energies. For the deepest H's energy against the enthalpy of solution in the bulk, in 14 cases (H), rev-vdW-DF2 was off by a mean 0.11 eV (24% of their mean size), and by 21% in the changes between them, which met our mark. The first figure is 42% in RPBE, 52% in BEEF-vdW and 23% in r²SCAN+rVV10. For the face's state against the deepest, beside the enthalpy of segregation, in 15 cases (C, S, Si and H), rev-vdW-DF2 was off by a mean 0.29 eV (23% of their mean size), and by 56% in the changes between them, which missed our mark. The first figure is 25% in RPBE, 25% in BEEF-vdW and 30% in r²SCAN+rVV10. Those on a lattice site were off by 0.70 eV (50%) and 0.75 eV (79%), against measurements that we had marked beforehand as weak.", "In random samples, the differences between a case's states and tops moved by a mean 0.01 eV (1% of their mean size) and at most 0.10 eV, in 174 cases, with two more k-points each way in rev-vdW-DF2. Lone atoms' formation energies then moved by a mean 0.01 eV (1% of their mean size) and at most 0.14 eV, in 171 cases. The Bader charges' grid wasn't tested.", "Our DFT code, a second code with its own datasets, differed on the energies between states and tops by a mean 0.02 eV (1% of their mean size) and at most 0.14 eV, in 122 cases, and in r²SCAN+rVV10 by a mean 0.02 eV (1% of their mean size) and at most 0.15 eV, in 122 cases. It didn't repeat the formation energies.", "On lattice sites, a larger slab moved those differences in rev-vdW-DF2 by a mean 0.11 eV (13% of their mean size) and at most 0.53 eV, in 18 cases, and the formation energies by a mean 0.09 eV (5% of their mean size) and at most 0.59 eV, in 20 cases.", "Between the atoms, a larger slab moved those differences in rev-vdW-DF2 by a mean 0.08 eV (4% of their mean size) and at most 0.37 eV, in 9 cases, and the formation energies by a mean 0.05 eV (4% of their mean size) and at most 0.20 eV, in 9 cases.", "With three times the starts, on the same potential, 1 of 119 states and 1 of 15 tops were new or over 0.05 eV lower."], "sites": [{"site_under_the_outermost_atoms_Å": 0.2, "the_guest_lies": "in the site", "formation_energy_eV": {"rev-vdW-DF2": 0.25, "RPBE": 0.23, "BEEF-vdW": 0.25, "r²SCAN+rVV10": 0.19, "range": "0.06 eV, 26% of their mean size", "signs": "agree"}, "energy_over_that_at_4.3_Å_eV": {"rev-vdW-DF2": 0.0, "RPBE": -0.01, "BEEF-vdW": 0.0, "r²SCAN+rVV10": 0.0, "range": "0.01 eV, of values near zero", "signs": "too near zero to tell"}, "in_rev-vdW-DF2": {"move_off_the_site_Å": 0.0, "height_over_the_clean_face's_outermost_atoms_Å": -0.19, "nearest_neighbours_Å": {"Al": [2.5, 2.5, 2.58, 2.58, 2.59, 2.59], "Rh": [2.97, 2.97, 2.98, 2.98]}, "bader_charge_e": -2.38, "largest_move_of_a_film_atom_Å": 0.03, "it_and_its_neighbours_Å": "Ir 0.00 0.00 -0.19; Al 0.50 -1.41 -2.19; Al -0.50 1.41 -2.19; Al 2.48 -0.69 0.02; Al -2.48 0.69 0.02; Al -1.50 -2.10 0.02; Al 1.50 2.10 0.02; Rh -2.00 -0.71 -2.27; Rh 2.00 0.71 -2.27; Rh 0.99 -2.81 -0.19; Rh -0.99 2.81 -0.19"}}, {"site_under_the_outermost_atoms_Å": 2.3, "the_guest_lies": "in the site", "formation_energy_eV": {"rev-vdW-DF2": 0.29, "RPBE": 0.28, "BEEF-vdW": 0.29, "r²SCAN+rVV10": 0.24, "range": "0.05 eV, 18% of their mean size", "signs": "agree"}, "energy_over_that_at_4.3_Å_eV": {"rev-vdW-DF2": 0.04, "RPBE": 0.04, "BEEF-vdW": 0.04, "r²SCAN+rVV10": 0.05, "range": "0.01 eV, of values near zero", "signs": "agree"}, "in_rev-vdW-DF2": {"move_off_the_site_Å": 0.0, "height_over_the_clean_face's_outermost_atoms_Å": -2.25, "nearest_neighbours_Å": {"Al": [2.55, 2.55, 2.59, 2.59, 2.59, 2.59, 2.7, 2.7], "Rh": [2.96, 2.96, 2.97, 2.97, 2.99, 2.99]}, "bader_charge_e": -2.31, "largest_move_of_a_film_atom_Å": 0.01, "it_and_its_neighbours_Å": "Ir 0.00 0.00 -2.25; Al 0.50 -1.41 -4.32; Al -0.50 1.41 -4.32; Al -1.50 -2.12 -2.18; Al 2.49 -0.71 -2.18; Al 1.50 2.12 -2.18; Al -2.49 0.71 -2.18; Al 0.50 -1.41 0.00; Al -0.50 1.41 0.00; Rh -2.00 -0.70 -0.19; Rh 2.00 0.71 -0.19; Rh -1.99 -0.70 -4.34; Rh 1.99 0.70 -4.34; Rh -1.00 2.82 -2.25; Rh 1.00 -2.82 -2.25"}}, {"site_under_the_outermost_atoms_Å": 4.3, "the_guest_lies": "in the site", "formation_energy_eV": {"rev-vdW-DF2": 0.25, "RPBE": 0.24, "BEEF-vdW": 0.24, "r²SCAN+rVV10": 0.19, "range": "0.06 eV, 26% of their mean size", "signs": "agree"}, "in_rev-vdW-DF2": {"move_off_the_site_Å": 0.0, "height_over_the_clean_face's_outermost_atoms_Å": -4.33, "nearest_neighbours_Å": {"Al": [2.59, 2.59, 2.59, 2.59, 2.59, 2.59, 2.63, 2.63], "Rh": [2.97, 2.97, 2.98, 2.98, 2.99, 2.99]}, "bader_charge_e": -2.44, "largest_move_of_a_film_atom_Å": 0.01, "it_and_its_neighbours_Å": "Ir 0.00 0.00 -4.33; Al 0.50 -1.41 -6.44; Al -0.50 1.41 -6.44; Al -2.49 0.71 -4.31; Al 2.50 -0.71 -4.31; Al -1.50 -2.12 -4.31; Al 1.50 2.12 -4.31; Al -0.50 1.41 -2.17; Al 0.50 -1.41 -2.17; Rh -1.99 -0.70 -2.25; Rh 1.99 0.70 -2.25; Rh -1.99 -0.70 -6.43; Rh 1.99 0.70 -6.43; Rh -1.00 2.82 -4.33; Rh 1.00 -2.82 -4.33"}}], "doubts": ["Some of these results are doubtful; see the notes after them."], "notes_on_the_results": {"doubts": ["The state at 4.3 Å may be a magnet, as its test with spin gave no usable energy."]}, "run_times": ["rev-vdW-DF2 single points on a crystal at several volumes in VASP, 3 runs (1 to 2 atoms): 359 to 419 s each on 16 vCPUs (AMD EPYC).", "RPBE single points on a crystal at several volumes in VASP, 3 runs (1 to 2 atoms): 27 to 35 s each on 16 vCPUs (AMD EPYC, Intel Xeon).", "BEEF-vdW single points on a crystal at several volumes in VASP, 3 runs (1 to 2 atoms): 226 to 402 s each on 16 vCPUs (AMD EPYC, Intel Xeon).", "r²SCAN+rVV10 single points on a crystal at several volumes in VASP, 3 runs (1 to 2 atoms): 80 to 111 s each on 16 vCPUs (AMD EPYC).", "a search with the learned potential PET-MAD, 4 runs (72 atoms): 37 to 47 s each on 16 vCPUs (AMD EPYC, Intel Xeon).", "rev-vdW-DF2 relaxation of a slab in VASP, with the learned potential PET-MAD choosing the steps, 5 runs (72 atoms): 868 to 1,335 s each on 16 vCPUs (AMD EPYC).", "rev-vdW-DF2 single point on a slab in VASP, with Bader's charges by critic2, 4 runs (72 atoms): 408 to 862 s each on 16 vCPUs (AMD EPYC).", "RPBE, BEEF-vdW and r²SCAN+rVV10 single points on a slab in VASP, 4 runs (72 atoms): 2,946 to 5,275 s each on 16 vCPUs (AMD EPYC, Intel Xeon).", "rev-vdW-DF2 test for spin in VASP, 4 runs (72 atoms): 7,472 to 9,857 s each on 16 vCPUs (AMD EPYC, Intel Xeon)."]}